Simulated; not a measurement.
{"title": "HI splitting its H–I bond, from starts over Ga and AsH, on GaAs(100)-(2×2), ending in As dimers with one H each", "sort": "an etchant's dissociation", "process": "chemical etching, by neutral molecules or atoms in a vacuum, with no ions, light or solvent", "equation": "*AsH + HI(g) → I (on 2 Ga) + *AsH–H", "notation": "A star marks an atom that is bound to the rest of the solid, a dot a dangling bond, and (g) one molecule or atom in the gas.", "surface": "GaAs(100)-(2×2), ending in As dimers with one H each.", "molecules": ["HI, hydrogen iodide"], "series": [{"series": "A molecule parts over two of the surface's atoms (the proton's relay: none; the surface: GaAs(100)-(2×2), ending in As dimers with one H each; the atoms to which its halves are drawn: Ga and AsH)", "what_changes": "the etchant", "here": "HI"}, {"series": "A molecule parts over two of the surface's atoms (the etchant: HI; the proton's relay: none; the atoms to which its halves are drawn: a cation and AsH)", "what_changes": "the surface and its site", "here": "GaAs(100)-(2×2), ending in As dimers with one H each; Ga and AsH"}], "method": {"slab": "The slab was cut from the bulk crystal, with 9 atomic layers and a back of As dimers with one H each, which fills its bands. The lowest 4 layers and their H are held. For this record DFT relaxed all but the 36 held atoms of the slab's 80 (Ga₃₂As₄₀H₈), in a periodic cell of 11.30 by 11.30 Å at 90° (1.28 nm²) that is 30 Å high.", "dft": "Plane-wave PAW DFT, with a cutoff of 510 eV (around which the plane waves fade out), a 2×2 mesh of k-points shifted from Γ by 0.5 and 0.5 of a step, Gaussian smearing of 0.01 eV and a dipole correction. Each gas is one molecule in a box, at the same cutoff. Structures were converged on r²SCAN+rVV10's own forces, to 0.03 eV/Å unless a doubt says otherwise, by our optimiser, in which a learned potential only chooses the next point. Each energy is then a single point with a search for lower electronic states, magnetic ones included. The values in HSE06-D3(BJ), rev-vdW-DF2, RPBE and ωB97M-V are such single points on r²SCAN+rVV10's structures, and not those methods' own minima or saddles. RPBE has no dispersion term, so can put a state that dispersion binds, as it does a large adsorbed molecule, far too high.", "search": "Paths were searched with the potential PET-MAD (PET-MAD-S 1.6, learned from r²SCAN without spin), with D3(BJ) added. From 2 choices of reacting atoms it relaxed 96 poses with the bonds half made, tried to climb from 2 of them to saddles, and drove the bonds from 10 other starts, and found 11 paths, repeats included. The choices were of these sorts: over two bonded atoms; over two atoms that aren't bonded. 4 of the lowest paths were then tried in DFT. The record gives one that runs downhill from the gas if there is one, and otherwise the lowest, preferring those without side reactions. Each saddle has a negative curvature in DFT, and was followed down on both sides. A lower path, or another reaction altogether, may exist. Any barrier between the gas and the path's start wasn't searched for in DFT. Beside those counts, a second search from 22 new starts, with another learned potential, offered DFT two further paths. The path that is given came from it.", "zero_point_terms": "They are harmonic, from the vibrations of 10 atoms at and around the reacting bonds, with all the others held.", "warnings": "The optimiser's points go through the program's interface for dynamics, which can warn of a trajectory's energy whenever the search jumps to an unrelated structure. A real change of electronic state at a given structure shows against its single point, and is then listed as a doubt."}, "known_errors": ["This sort of step hasn't been checked against measurements. Where 17 saddles from the same search were set against experiments, mostly for small molecules on silicon and metals, r²SCAN+rVV10's energy from the gas was off by 0.38 eV on average (70% of their mean size), and too low in 16.", "In a random 44 steps with a whole barrier, a harder search from another seed moved that by a mean 0.04 eV (3%), and lowered no highest saddle by over 0.05 eV, but in two it found only a barrier 0.3 or 0.5 eV (5 or 48%) higher. Of eight with a partial or stray path, it lowered one by 1.05 eV (75% of those barriers' mean). Of 11 with no barrier, it gave a saddle in one. ", "Energies are electronic ones, extrapolated to no smearing, with no zero-point, thermal or entropy terms and no spin–orbit coupling. They hold for this slab and coverage, and the slab's size wasn't varied for this case."], "reacting_bonds": {"mechanism_searched": "The molecule's I is drawn towards Ga, but may end elsewhere. Its H goes to AsH.", "site_and_mechanism": "over two bonded atoms", "bonds_to_form": ["As69–H82"], "bonds_to_break": ["I81–H82"], "pairs_that_the_search_drew_together": ["Ga57–I81"]}, "outcome": "One saddle was found on the path.", "values": [{"quantity": "barrier", "definition": "The energy of the saddle less that of the path's start.", "eV": {"r²SCAN+rVV10": 0.64, "HSE06-D3(BJ)": 0.71, "rev-vdW-DF2": 0.52, "RPBE": 0.62, "ωB97M-V": 0.83}, "agreement": "The slab's 4 methods with dispersion span 0.31 eV, or 48% of r²SCAN+rVV10's value.", "zero_point_term_to_add_eV": {"r²SCAN+rVV10": -0.04}}, {"quantity": "saddle's energy from the gas", "definition": "The energy of the saddle less that of the reactants apart. It's negative where the saddle lies below the gas's level.", "eV": {"r²SCAN+rVV10": 0.25, "HSE06-D3(BJ)": 0.17, "rev-vdW-DF2": 0.19, "RPBE": 0.75, "ωB97M-V": 0.52}, "agreement": "The slab's 4 methods with dispersion agree on the sign, and span 0.35 eV, or 140% of r²SCAN+rVV10's value. RPBE, without dispersion, has the same sign as r²SCAN+rVV10.", "zero_point_term_to_add_eV": {"r²SCAN+rVV10": -0.02}}, {"quantity": "reverse barrier", "definition": "The energy of the saddle less that of the path's end.", "eV": {"r²SCAN+rVV10": 1.2, "HSE06-D3(BJ)": 1.21, "rev-vdW-DF2": 1.11, "RPBE": 1.24, "ωB97M-V": 1.51}, "agreement": "The slab's 4 methods with dispersion span 0.40 eV, or 33% of r²SCAN+rVV10's value.", "zero_point_term_to_add_eV": {"r²SCAN+rVV10": -0.08}}, {"quantity": "largest rise", "definition": "Each method's own largest rise from one state to a later one, between the reactants and the products, among the states that it calculated. In r²SCAN+rVV10 it's from the path's start to the saddle.", "eV": {"r²SCAN+rVV10": 0.64, "HSE06-D3(BJ)": 0.71, "rev-vdW-DF2": 0.52, "RPBE": 0.75, "ωB97M-V": 0.83}, "agreement": "The slab's 4 methods with dispersion span 0.31 eV, or 48% of r²SCAN+rVV10's value.", "zero_point_term_to_add_eV": {"r²SCAN+rVV10": -0.04}}, {"quantity": "adsorption energy", "definition": "The energy of the path's start less that of the reactants apart. It's negative where the gas binds, before it reacts. Only places near the reacting sites were searched.", "eV": {"HSE06-D3(BJ)": -0.54, "rev-vdW-DF2": -0.33, "RPBE": 0.14, "ωB97M-V": -0.3}, "zero_point_term_to_add_eV": {"r²SCAN+rVV10": 0.02}}, {"quantity": "reaction energy", "definition": "The energy of the path's end less that of the reactants apart. It's negative where the step releases energy. The product is the minimum in which this path ends, and may not be the lowest.", "eV": {"r²SCAN+rVV10": -0.94, "HSE06-D3(BJ)": -1.04, "rev-vdW-DF2": -0.93, "RPBE": -0.49, "ωB97M-V": -0.99}, "agreement": "The slab's 4 methods with dispersion agree on the sign, and span 0.11 eV, or 12% of r²SCAN+rVV10's value. RPBE, without dispersion, has the same sign as r²SCAN+rVV10.", "zero_point_term_to_add_eV": {"r²SCAN+rVV10": 0.07}}], "rate_constants": {"about": "log₁₀ of rates in s⁻¹ over one saddle at one site, by harmonic transition-state theory. Each takes its method's energies, and r²SCAN+rVV10's quantum vibrations of the atoms that the zero-point terms cover, with those under 50 cm⁻¹ raised to that. The spread is that of the methods with dispersion. It isn't the whole error, since tunnelling, other paths, anharmonic motion and the other atoms' entropy are left out. None is given where a barrier is too low for the theory, or from a molecule that the method binds by under 3kT. They haven't been checked against measurements, and aren't rates of growth or etching.", "tables": [{"of": "From the gas over the saddle. It's for a free site and an ideal gas at 1 Torr, and holds while adsorbed molecules mostly desorb again. None is given where they would mostly fill the site.", "rates": [{"celsius": 25, "log10_per_second": {"r²SCAN+rVV10": -1.5, "HSE06-D3(BJ)": -0.2, "rev-vdW-DF2": -0.4, "RPBE": -9.9, "ωB97M-V": -6.1}, "spread_in_decades": 5.9}, {"celsius": 250, "log10_per_second": {"r²SCAN+rVV10": 0.3, "HSE06-D3(BJ)": 1.1, "rev-vdW-DF2": 1.0, "RPBE": -4.5, "ωB97M-V": -2.3}, "spread_in_decades": 3.4}, {"celsius": 600, "log10_per_second": {"r²SCAN+rVV10": 1.4, "HSE06-D3(BJ)": 1.9, "rev-vdW-DF2": 1.8, "RPBE": -1.5, "ωB97M-V": -0.1}, "spread_in_decades": 2.0}]}, {"of": "From the path's start over the saddle. The molecule can desorb instead, so this doesn't rank gases by how readily they react.", "rates": [{"celsius": 25, "log10_per_second": {"r²SCAN+rVV10": 2.4, "HSE06-D3(BJ)": 1.2, "rev-vdW-DF2": 4.4, "RPBE": null, "ωB97M-V": -0.8}, "spread_in_decades": 5.2}, {"celsius": 250, "log10_per_second": {"r²SCAN+rVV10": 6.8, "HSE06-D3(BJ)": 6.2, "rev-vdW-DF2": 8.0, "RPBE": null, "ωB97M-V": 5.0}, "spread_in_decades": 3.0}, {"celsius": 600, "log10_per_second": {"r²SCAN+rVV10": 9.2, "HSE06-D3(BJ)": 8.8, "rev-vdW-DF2": 9.9, "RPBE": null, "ωB97M-V": 8.1}, "spread_in_decades": 1.8}]}, {"of": "Backwards from the path's end over the saddle.", "rates": [{"celsius": 25, "log10_per_second": {"r²SCAN+rVV10": -6.7, "HSE06-D3(BJ)": -6.9, "rev-vdW-DF2": -5.2, "RPBE": -7.4, "ωB97M-V": -12.1}, "spread_in_decades": 6.9}, {"celsius": 250, "log10_per_second": {"r²SCAN+rVV10": 1.4, "HSE06-D3(BJ)": 1.3, "rev-vdW-DF2": 2.3, "RPBE": 1.0, "ωB97M-V": -1.6}, "spread_in_decades": 3.9}, {"celsius": 600, "log10_per_second": {"r²SCAN+rVV10": 5.8, "HSE06-D3(BJ)": 5.7, "rev-vdW-DF2": 6.3, "RPBE": 5.6, "ωB97M-V": 4.0}, "spread_in_decades": 2.3}]}]}, "notes": ["A separate search over sites and conformers found no product of this equation alone that lies more than 0.05 eV below this path's."], "states": {"about": "All of these are r²SCAN+rVV10's, unless a key names another method. An atom's number is its place in the cell, and a bonded neighbour is any atom within about 1.3 times the sum of the covalent radii, which at a saddle can be a mere contact. Energies count from the surface before the step, with any arriving gas far away. An imaginary wavenumber is from DFT's curvature along a direction that the optimiser's model gave, so its size is a lower limit. Stiff vibrations are the harmonic ones above 1300 cm⁻¹, of the atoms around the reacting bonds alone. Bader's charges are left out where their basins were doubtful, and on a slab with covalent bonds between like atoms, where their signs can mislead. Löwdin's are on another scale, and are too positive by the electrons that their orbitals miss, as their mean shows. A slab's gap and edges are those of the whole thin slab at its k-points, surface states and underside included, so they aren't the material's own. Those points omit Γ, so they can overstate even the slab's gap, and serve only to compare states. Where a molecule has no bound empty level, its LUMO is a state of its box. The dipole is the whole cell's, and is positive where its positive end is on top.", "in_order": [{"state": "the surface before the step", "is": "a minimum", "stiff_vibrations_per_cm": [2186], "bonded_neighbours_Å": {"Ga57": "As54 2.43, As70 2.46, As49 2.50, As69 2.51", "As69": "H79 1.51, As66 2.49, Ga57 2.51, Ga64 2.51"}, "loewdin_charges_e": {"Ga57": 0.07, "As69": 0.15, "mean of all atoms": 0.03}, "gap_eV": {"r²SCAN+rVV10": 1.52, "HSE06-D3(BJ)": 1.95}, "band_edges_from_the_vacuum_eV": {"r²SCAN+rVV10": {"highest_filled": -5.05, "lowest_empty": -3.53}, "HSE06-D3(BJ)": {"highest_filled": -5.25, "lowest_empty": -3.29}}, "dipole_e_Å": 0.02}, {"state": "the arriving gas", "is": "a molecule of HI", "lengths_Å": {"I81–H82": 1.61}, "stiff_vibrations_per_cm": [2322], "bonded_neighbours_Å": {"I81": "H82 1.61", "H82": "I81 1.61"}, "loewdin_charges_e": {"I81": -0.04, "H82": 0.11, "mean of all atoms": 0.04}, "homo_lumo_gap_eV": {"r²SCAN+rVV10": 5.62, "HSE06-D3(BJ)": 6.19}}, {"state": "the path's start", "is": "a minimum", "lengths_Å": {"As69–H82": 3.83, "I81–H82": 1.69, "Ga57–I81": 4.02}, "stiff_vibrations_per_cm": [1579, 2205], "bonded_neighbours_Å": {"Ga57": "As54 2.43, As70 2.46, As49 2.49, As69 2.50", "As69": "H79 1.51, As66 2.49, Ga57 2.50, Ga64 2.51", "I81": "H82 1.69", "H82": "I81 1.69"}, "loewdin_charges_e": {"Ga57": 0.06, "As69": 0.16, "I81": -0.08, "H82": 0.07, "mean of all atoms": 0.03}, "gap_eV": {"r²SCAN+rVV10": 1.52, "HSE06-D3(BJ)": 1.95}, "dipole_e_Å": -0.1}, {"state": "the saddle", "is": "a saddle", "energy_eV": 0.25, "lengths_Å": {"As69–H82": 1.72, "I81–H82": 2.0, "Ga57–I81": 3.63}, "angles_deg": {"I81–H82–As69": 155}, "imaginary_wavenumber_per_cm": 150, "stiff_vibrations_per_cm": [2192], "bonded_neighbours_Å": {"Ga57": "As70 2.41, As54 2.42, As49 2.44", "As69": "H79 1.51, H82 1.72, As66 2.48, Ga64 2.56", "I81": "H82 2.00", "H82": "As69 1.72, I81 2.00"}, "loewdin_charges_e": {"Ga57": 0.19, "As69": 0.14, "I81": -0.26, "H82": 0.05, "mean of all atoms": 0.03}, "gap_eV": {"r²SCAN+rVV10": 1.51, "HSE06-D3(BJ)": 1.95}, "dipole_e_Å": -0.27, "other_bonds_since_the_reactants": "Ga57–As69 parted"}, {"state": "the path's end", "is": "a minimum", "energy_eV": -0.94, "lengths_Å": {"As69–H82": 1.52, "I81–H82": 3.44, "Ga57–I81": 2.74}, "stiff_vibrations_per_cm": [2136, 2158], "bonded_neighbours_Å": {"Ga57": "As54 2.43, As70 2.45, As49 2.46, I81 2.74", "As69": "H82 1.52, H79 1.53, As66 2.46", "I81": "Ga57 2.74, Ga64 2.75", "H82": "As69 1.52"}, "loewdin_charges_e": {"Ga57": 0.1, "As69": 0.09, "I81": 0.05, "H82": 0.01, "mean of all atoms": 0.03}, "gap_eV": {"r²SCAN+rVV10": 1.53, "HSE06-D3(BJ)": 1.96}, "dipole_e_Å": -0.04, "other_bonds_since_the_reactants": "Ga64–I81 formed, and Ga57–As69 and Ga64–As69 parted"}]}, "structures": {"about": "Positions in Å of the reacting groups and the atoms that hold them, with the vacuum along +z. The minima and saddles are r²SCAN+rVV10's. The slab is periodic in its plane, so two bonded atoms may be printed a cell apart.", "the path's start": "As49 7.06 4.23 15.91; As54 4.23 7.06 15.47; Ga57 5.59 5.86 17.08; Ga64 2.59 2.86 17.06; As66 1.88 6.57 18.62; As69 3.62 4.83 18.23; As70 6.56 7.58 18.56; H79 3.94 4.49 19.66; I81 7.11 4.39 20.51; H82 6.82 5.98 20.00", "the saddle": "As49 7.12 4.20 15.87; As54 4.20 7.01 15.53; Ga57 5.90 6.02 16.94; Ga64 2.57 2.90 17.08; As66 1.71 6.71 18.66; As69 3.34 4.84 18.56; As70 6.57 7.60 18.64; H79 2.93 4.24 19.89; I81 6.62 4.05 19.90; H82 4.96 4.85 19.13", "the path's end": "As49 7.13 4.23 15.84; As54 4.16 7.02 15.61; Ga57 5.74 5.87 17.04; Ga64 2.60 2.73 17.01; As66 0.98 7.49 18.62; As69 2.04 6.33 20.51; As70 6.59 7.54 18.62; H79 1.61 7.45 21.45; I81 4.34 4.12 18.62; H82 3.41 6.96 20.32"}, "run_times": ["search for the step's paths with the learned potential PET-MAD and D3(BJ) (82 atoms): 551 s on 16 vCPUs (AMD EPYC).", "starts for a second search with the learned potential PET-MAD and D3(BJ) (82 atoms): 284 s on 8 vCPUs (AMD EPYC).", "searches for saddles and their ends with a learned potential, and not DFT (82 atoms): 19 s on one shared H100.", "single points on a second search's paths with the learned potential PET-MAD and D3(BJ) (82 atoms): 33 s on 4 vCPUs (Intel Xeon).", "r²SCAN+rVV10 relaxation, with the learned potential PET-MAD choosing the steps, 7 runs (80 to 82 atoms): 81 to 209 s each on 16 vCPUs (AMD EPYC, Intel Xeon).", "r²SCAN+rVV10 single point, with a search for lower electronic states, 10 runs (80 to 82 atoms): 153 to 422 s each on 16 vCPUs (AMD EPYC, Intel Xeon).", "r²SCAN+rVV10 relaxation of a molecule in the DFT code, with the learned potential PET-MAD choosing the steps (2 atoms): 13 s on 8 vCPUs (AMD EPYC).", "r²SCAN+rVV10 single point of a molecule in the DFT code, with a search for lower electronic states (2 atoms): 13 s on 8 vCPUs (AMD EPYC).", "r²SCAN+rVV10 search for saddles and their ends in the DFT code, with the learned potential PET-MAD choosing the steps (82 atoms): 2,807 s on 16 vCPUs (Intel Xeon).", "search for the lowest product with the learned potential PET-MAD and D3(BJ) (82 atoms): 309 s on 16 vCPUs (AMD EPYC).", "rev-vdW-DF2 single point of a molecule in the DFT code, with a search for lower electronic states (2 atoms): 24 s on 8 vCPUs (Intel Xeon).", "RPBE single point of a molecule in the DFT code, with a search for lower electronic states (2 atoms): 14 s on 8 vCPUs (AMD EPYC).", "HSE06-D3(BJ) single point of a molecule in the DFT code, with a search for lower electronic states (2 atoms): 24 s on 8 vCPUs (AMD EPYC).", "ωB97M-V single point of a molecule in the DFT code, with a search for lower electronic states (2 atoms): 76 s on 8 vCPUs (Intel Xeon).", "rev-vdW-DF2 single point, with a search for lower electronic states (80 atoms): 130 s on 16 vCPUs (AMD EPYC).", "RPBE single point, with a search for lower electronic states (80 atoms): 490 s on 16 vCPUs (Intel Xeon).", "HSE06-D3(BJ) single point, with a search for lower electronic states (80 atoms): 28 s on one H100.", "ωB97M-V single point, with a search for lower electronic states (80 atoms): 67 s on one H100.", "rev-vdW-DF2 single points on 3 structures in the DFT code, with a search for lower electronic states (82 atoms): 448 s on 16 vCPUs (Intel Xeon).", "RPBE single points on 3 structures in the DFT code, with a search for lower electronic states (82 atoms): 454 s on 16 vCPUs (Intel Xeon).", "HSE06-D3(BJ) single points on 3 structures in the DFT code, with a search for lower electronic states (82 atoms): 4,719 s on 16 vCPUs (AMD EPYC 9755).", "a run of the DFT code that needed more memory (82 atoms): 3,733 s on 16 vCPUs (Intel Xeon).", "ωB97M-V single points on 3 structures in the DFT code, with a search for lower electronic states (82 atoms): 204 s on one H100.", "r²SCAN+rVV10 force constants by finite differences in the DFT code, 4 runs (80 to 82 atoms): 1,126 to 2,898 s each on 16 vCPUs (AMD EPYC, Intel Xeon).", "r²SCAN+rVV10 force constants by finite differences in the DFT code (2 atoms): 43 s on 8 vCPUs (Intel Xeon)."]}